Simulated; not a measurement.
{"series": "Permittivity and gap: perovskite BaTiO₃ with 4 M for Ba in 8 formula units, with its cations in a quasi-random order, stress-free", "what_changes": "M", "about": "These values are gathered from the members' own records, and the series may have further members that aren't given here. A pair of members is compared in the methods that have both. The methods disagree on it if two put it in opposite orders, each by more than any stated margin, and it's otherwise too close to tell if one is within that margin. Signs are counted likewise. A percentage is null where the mean size is within the margin. Agreement between methods doesn't show that they're right.", "quantities": [{"quantity": "1000 over the mean static permittivity", "methods_and_checks": ["DFT in VASP at 0 K, in small ordered cells, from structures that the learned potential PET-MAD proposed. Each functional has its own relaxations. A ferroelectric cell's permittivity is that of one frozen domain. So a dopant or strain that makes it more polar can lower it here, and yet raise it at room temperature, by bringing the Curie point nearer. No such permittivity has a check against measurements. Of the checks against measurements that bear on such cells, r²SCAN+rVV10 passed 2 and missed 3, as the members' records say. It missed the check of changes with doping and alloying. A doped cell is one arrangement in one shape of cell, either of which can decide the sign of a change."], "members": [{"member": "Ca", "note": "As the cell repeats, its added Ca atoms form an endless network of sites under 4 Å apart. Its own record lists a doubt."}, {"member": "Pb", "note": "As the cell repeats, its added Pb atoms form an endless network of sites under 4 Å apart. By formal charges, its ions' shifts give a polarisation in µC/cm² of 39.9 in r²SCAN+rVV10, 39.4 in PBEsol and 32.4 in the LDA. Its own record lists a doubt.", "r²SCAN+rVV10": 8.2, "PBEsol": 7.5, "LDA": 5.4}]}, {"quantity": "the permittivity between fields of ±1 MV/cm along the most polarisable axis", "methods_and_checks": ["DFT in VASP at 0 K, in small ordered cells, from structures that the learned potential PET-MAD proposed. Each functional has its own relaxations. Of the checks against measurements that bear on such cells, r²SCAN+rVV10 passed none and missed 1, as the members' records say. A doped cell is one arrangement in one shape of cell, either of which can decide the sign of a change."], "members": [{"member": "Ca", "note": "As the cell repeats, its added Ca atoms form an endless network of sites under 4 Å apart. Its own record lists a doubt."}, {"member": "Pb", "note": "As the cell repeats, its added Pb atoms form an endless network of sites under 4 Å apart. Its own record lists a doubt.", "r²SCAN+rVV10": 145.0, "PBEsol": 156.0, "LDA": 197.0}]}, {"quantity": "the gap, in eV", "methods_and_checks": ["DFT in VASP at 0 K, in small ordered cells, from structures that the learned potential PET-MAD proposed. Each functional has its own relaxations, but for the hybrids and any G₀W₀, which are on the r²SCAN+rVV10 structures. Of the checks against measurements that bear on such cells, HSE06 passed 1 and missed none, as the members' records say. A doped cell is one arrangement in one shape of cell, either of which can decide the sign of a change."], "members": [{"member": "Ca", "note": "As the cell repeats, its added Ca atoms form an endless network of sites under 4 Å apart. Its own record lists a doubt.", "r²SCAN+rVV10": 2.36, "PBEsol": 1.96, "LDA": 1.93, "HSE06": 3.52, "dielectric-dependent hybrid": 3.55}, {"member": "Pb", "note": "As the cell repeats, its added Pb atoms form an endless network of sites under 4 Å apart. Its own record lists a doubt.", "r²SCAN+rVV10": 2.27, "PBEsol": 1.91, "LDA": 1.73, "HSE06": 3.17, "dielectric-dependent hybrid": 3.14}], "agreement": {"margin": 0.02, "all methods": {"on_each_member's_sign": {"agree": 2, "disagree": 0}, "on_each_pair's_order": {"agree": 1, "disagree": 0}}, "PBEsol against r²SCAN+rVV10": {"on_each_member's_sign": {"agree": 2, "disagree": 0}, "on_each_pair's_order": {"agree": 1, "disagree": 0}, "mean_difference": -0.38, "mean_absolute_difference_as_percent_of_the_mean_size": 16.4, "mean_absolute_difference_in_changes_between_members_as_percent_of_their_mean_size": 44.4}, "LDA against r²SCAN+rVV10": {"on_each_member's_sign": {"agree": 2, "disagree": 0}, "on_each_pair's_order": {"agree": 1, "disagree": 0}, "mean_difference": -0.485, "mean_absolute_difference_as_percent_of_the_mean_size": 21.0, "mean_absolute_difference_in_changes_between_members_as_percent_of_their_mean_size": 122.2}, "HSE06 against r²SCAN+rVV10": {"on_each_member's_sign": {"agree": 2, "disagree": 0}, "on_each_pair's_order": {"agree": 1, "disagree": 0}, "mean_difference": 1.03, "mean_absolute_difference_as_percent_of_the_mean_size": 44.5, "mean_absolute_difference_in_changes_between_members_as_percent_of_their_mean_size": 288.9}, "dielectric-dependent hybrid against r²SCAN+rVV10": {"on_each_member's_sign": {"agree": 2, "disagree": 0}, "on_each_pair's_order": {"agree": 1, "disagree": 0}, "mean_difference": 1.03, "mean_absolute_difference_as_percent_of_the_mean_size": 44.5, "mean_absolute_difference_in_changes_between_members_as_percent_of_their_mean_size": 355.6}}}]}